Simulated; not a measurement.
{"formula": "Ca9Sn3N2", "space_group": "P-3m1", "property": "Bader charges", "method": {"name": "r²SCAN, with Bader's analysis of the density", "program": "our DFT code", "known_error": "In our tests on over 100 crystals, our DFT code's and VASP's mean charges of an element differed by 0.01 e in the median, and by about 0.3 e at most, in perchlorates, where our DFT code's match a calculation with all the electrons."}, "notes": ["Sites are numbered by element in the order of the structure's list, and are given only where an element's atoms differ by 0.05 e or more.", "A Bader charge is not an oxidation state: in a salt it's usually smaller, and in an alloy it also counts how the atoms share the space.", "Our own script averages the atoms' charges, and gives any maximum of the density on a bond between two like atoms of a non-metal or metalloid to those atoms.", "Electrons between the atoms, as in an electride, count as an atom's unless the density has a maximum there.", "The values leave out spin–orbit coupling.", "The remaining notes are on the crystal's structure and ground state.", "r²SCAN can give a metal moments that are too large, or that the real one lacks, and can choose the wrong order."], "values": {"mean_charges_e": {"Ca": 1.31, "Sn": -2.42, "N": -2.03}, "charges_of_unlike_sites_e": {"Ca1": 1.37, "Ca2": 1.28}, "mean_basin_volumes_Å3": {"Ca": 15.7, "Sn": 57.0, "N": 19.2}, "electrons_outside_the_atoms_per_formula_unit": 0.48}, "structure": {"cell": {"a": 6.966, "c": 8.562}, "sites": [["Ca", "3e", 0.5, 0, 0], ["Ca", "6i", 0.1751, 0.8249, 0.3203], ["Sn", "1a", 0, 0, 0], ["Sn", "2d", "1/3", "2/3", 0.661], ["N", "2d", "1/3", "2/3", 0.1667]], "relaxed_in": "r²SCAN", "starting_structure": "a calculated one from the Alexandria database"}, "ground_state": {"method": "r²SCAN", "program": "our DFT code", "energy_above_hull_meV_per_atom": 0, "magnetic_order": "ferromagnetic"}, "notes_on_the_results": {"notes": ["The density has maxima away from the nuclei, whose 0.48 electrons per formula unit belong to no atom.", "The basins leave out 2% of the cell, where the density is under 0.001 electrons per bohr³ or belongs to no atom."]}, "run_times": {"this_property": ["Our DFT code, r²SCAN single point with Bader charges (14 atoms, 288 k-points, spin-polarised): 32 s on 16 vCPUs (AMD EPYC)."]}}